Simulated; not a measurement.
{"formula": "Ag2InAl2", "space_group": "P4/mbm", "property": "electric field gradients and quadrupole couplings", "method": {"name": "r²SCAN", "program": "dft", "known_error": "In our tests on 74 crystals, 83 quadrupole couplings of various elements lay typically 10% from the measured ones, and within 25% four times in five, though small ones can be far off."}, "notes": ["The gradients are for atoms at rest. Vzz is the tensor's principal value of largest size. A coupling is the size of eQVzz/h, for the isotope's tabulated quadrupole moment Q (Stone, IAEA, INDC(NDS)-0833, 2021).", "Spin–orbit coupling is left out, which can move the gradients at and beside In. In our tests it moved some heavy elements' by next to nothing, and Bi's in Bi₂Se₃ by over half."], "caution": "Some of these results are doubtful; see the notes after them.", "structure": {"cell": {"a": 8.193, "c": 2.815}, "sites": [["Ag", "4g", 0.1728, 0.6728, 0], ["In", "2a", 0, 0, 0], ["Al", "4h", 0.3773, 0.8773, 0.5]], "relaxed_in": "r²SCAN", "starting_structure": "a calculated one from the Alexandria database"}, "values": {"sites": {"Ag": {"Vzz_1e21_V_per_m2": 6.6, "asymmetry": 0.54}, "In": {"Vzz_1e21_V_per_m2": -14.3, "asymmetry": 0.0, "isotope": "115In", "quadrupole_coupling_size_MHz": 267, "highest_NQR_line_MHz": 44.5}, "Al": {"Vzz_1e21_V_per_m2": 1.42, "asymmetry": 0.15, "Vzz_axis": "at right angles to c", "isotope": "27Al", "quadrupole_coupling_size_MHz": 5.03, "highest_NQR_line_MHz": 1.5}}}, "ground_state": {"method": "r²SCAN", "program": "dft", "energy_above_hull_meV_per_atom": 111, "magnetic_order": "none"}, "notes_on_the_results": {"notes": ["By Löwdin's projections, Al's p orbital along the axis of Vzz holds 0.75 electrons, and the two across it 0.81 each on average. These counts move charge from anions to cations, so they compare only between sites with like neighbours, and to about 0.03 electron. In our tests an imbalance of under 0.2 electron followed the gradient poorly.", "At Ag and In, a coarser mesh of k-points may change the gradient by up to a quarter, or by 0.04 × 10²¹ V/m² where it is small."]}, "run_times": {"this_property": ["r²SCAN single point with electric field gradients (10 atoms, 1,960 k-points): 18 s on 16 vCPUs (Intel Xeon).", "r²SCAN single point with electric field gradients (10 atoms, 960 k-points): 31 s on 4 vCPUs (Intel Xeon).", "r²SCAN single point (10 atoms, 450 k-points): 28 s on 4 vCPUs (Intel Xeon).", "Together these used 8.7 vCPU-minutes."]}}